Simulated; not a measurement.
{"formula": "Ni6AlAs", "space_group": "P4/mmm", "property": "orbital make-up of the electronic states", "method": {"name": "r²SCAN, with Löwdin's projections of the states", "program": "our DFT code", "known_error": "In our tests on 61 crystals, our DFT code and VASP agreed within 0.05 eV on a centre and 1 point on a share nine times in ten, but another choice of orbitals often changes a share by 10 to 60% of itself, and typically moves a centre by 0.1 eV, or by 0.3 for an early metal's d and 0.7 for a metal's p."}, "notes": ["Our DFT code projects the states on free atoms' orbitals, made orthogonal by Löwdin's method, and our own script averages over energy, so counts and shares are approximate.", "A shell's centre is the mean energy of the middle 80% of its filled states, over all its element's atoms, and its marks are the means around their 10% and 90% points. Its count includes its share of the bonds, so a formally empty shell has one too.", "Energies are from the Fermi level, and states are counted down to −12 eV, or −17 for Al 3p, As 4s and As 4p. A shell may have gaps between its marks, so its centre is a mean and needn't be a level. Weight in a distant band can pull a mark far out, and the centre too.", "Densities of states are of both spins, and are converged to about 5%, except beside narrow peaks and in dips. Those at the Fermi level are averaged over about 0.1 eV, so beside a steep edge they take in its tail.", "The rest of the states lies in shells that aren't named, such as most elements' outer s, or in no orbital, as between the atoms. Most metals' empty p shells aren't projected on, so their neighbours' counts and shares take in part of that weight."], "caution": "The crystal's structure or ground state is in some doubt; see the notes after the results.", "values": {"filled_shells": {"Ni 3d": {"electrons_per_atom": 8.9, "centre_eV": -2.05, "lower_mark_eV": -4.0, "upper_mark_eV": -0.7}, "Al 3p": {"electrons_per_atom": 2.4, "centre_eV": -4.39, "lower_mark_eV": -7.5, "upper_mark_eV": -2.0}, "As 4s": {"electrons_per_atom": 1.7, "centre_eV": -12.65, "lower_mark_eV": -14.1, "upper_mark_eV": -4.6}, "As 4p": {"electrons_per_atom": 3.7, "centre_eV": -5.86, "lower_mark_eV": -7.9, "upper_mark_eV": -2.8}}, "states_at_the_fermi_level_per_eV_per_atom": 0.58, "mean_states_per_eV_per_atom_in_ranges_from_the_fermi_level": {"−1.5 to 0 eV": 1.93, "−0.3 to 0 eV": 0.78, "0 to 0.3 eV": 0.4, "0 to 1.5 eV": 0.47}, "shares_at_the_fermi_level_percent": {"Ni 3d": 93, "As 4p": 3, "Al 3p": 1, "the rest": 3}, "states_at_the_fermi_level_per_eV_per_atom_of_its_element": {"Ni 3d": 0.72, "Al 3p": 0.05, "As 4s": 0.002, "As 4p": 0.13}}, "structure": {"cell": {"a": 3.523, "c": 7.105}, "sites": [["Ni", "1a", 0, 0, 0], ["Ni", "1b", 0, 0, 0.5], ["Ni", "4i", 0, 0.5, 0.2504], ["Al", "1c", 0.5, 0.5, 0], ["As", "1d", 0.5, 0.5, 0.5]], "relaxed_in": "r²SCAN", "starting_structure": "a calculated one, made by putting other elements into a structure from the Materials Project or the Crystallography Open Database and relaxing it with the learned potential PET-OMat"}, "ground_state": {"method": "r²SCAN", "program": "our DFT code", "energy_above_hull_meV_per_atom": 28, "magnetic_order": "antiferromagnetic", "kind_of_order_is_decided_in_this_method": false}, "notes_on_the_results": {"notes": ["Within 1.5 eV of the Fermi level the density of states, per eV and atom and averaged over about 0.1 eV, is highest (3.40) at −1.20 eV. It stays above half of that from −1.68 to −0.78 eV, which reaches beyond those 1.5 eV. Within 1.5 eV of the Fermi level it is lowest (0.25) at the upper end of that range.", "The remaining notes are on the crystal's structure and ground state.", "The magnetic order is undecided, since the lowest states are too close to rank with confidence. Only some starts reach its moments, and DFT often gives such a metal moments that the real one lacks, so this one's may not be real."]}, "run_times": {"this_property": ["Our DFT code, r²SCAN single point with density of states (16 atoms, 300 k-points, 1,805-point k-mesh for the density of states, spin-polarised): 42 s on 16 vCPUs (AMD EPYC)."]}}